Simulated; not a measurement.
{"formula": "FePt3", "space_group": "Pm-3m", "property": "a calculation that gave no result", "of": "relaxed structure and ground state", "method": {"name": "PBEsol", "program": "VASP 6.6.1", "in_general": "The crystal is relaxed with density functional theory in VASP, a plane-wave PAW code, using PBEsol, a GGA functional, with spin. DFT starts from a learned potential's guess (PET-MAD or PET-OMat) where that lies near the starting structure, and from the starting structure too where the guess goes far. A few collinear magnetic orders are tried wherever a moment survives, and the relaxation keeps the starting symmetry unless such an order lowers it. All this is at 0 K, for perfectly ordered crystals, without zero-point energy, spin–orbit coupling, a Hubbard U or long-range dispersion forces. VASP gives the energies, forces and stresses, and our own optimiser moves the atoms and the cell, with the stress corrected for the finite cutoff."}, "notes": ["Its times may leave out other runs that it had begun."], "structure": {"relaxed_in": null, "starting_structure": "a measured one from the Crystallography Open Database", "before_relaxation": {"space_group": "Pm-3m", "cell": {"a": 3.864}, "sites": [["Fe", "1a", 0, 0, 0], ["Pt", "3c", 0, 0.5, 0.5]]}}, "notes_on_the_results": {"notes": ["The electrons settled in another state when the bands were calculated."]}, "run_times": {"this_calculation": ["VASP, PBEsol single point, 10 runs: from 10 s (4 atoms, 500 k-points, light settings) to 2.1 min (8 atoms, 384 k-points, spin-polarised) on 16 vCPUs, summing to 8.9 min.", "The learned potential PET-OMat, finite-difference Hessian to precondition DFT's relaxation, 4 runs: from 11 s to 14 s (both of those: 4 atoms) on 4 vCPUs (AMD EPYC), summing to 47 s.", "VASP, PBEsol relaxation, 4 runs (spin-polarised): from 72 s (4 atoms, 500 k-points, 3 steps) to 18 min (8 atoms, 384 k-points, 5 steps) on 16 vCPUs (AMD EPYC), summing to 33 min.", "VASP, PBEsol single point with band energies, 3 runs (8 atoms, 384 k-points, bands at 121 k-points, spin-polarised): 4.5 to 4.9 min each on 16 vCPUs (AMD EPYC), summing to 14 min.", "Together these used 15 vCPU-hours."]}}